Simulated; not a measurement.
{"formula": "V2Pd4Cu3", "space_group": "C2/m", "property": "electric field gradients and quadrupole couplings", "method": {"name": "r²SCAN", "program": "our DFT code", "known_error": "In our tests on 74 crystals, none a known magnet or with a U, 83 quadrupole couplings lay typically 10% from the measured ones, but small ones can be far off, and in four salts with nearly degenerate d orbitals Fe's Mössbauer splittings were mostly 1.6 to 3 times too large."}, "notes": ["The gradients are for atoms at rest. Vzz is the tensor's principal value of largest size. A coupling is the size of eQVzz/h, for the isotope's tabulated quadrupole moment Q (Stone, IAEA, INDC(NDS)-0833, 2021). A site's number counts its element's sites in the structure's order.", "The gradients are those of the magnetic state, whose order, uneven filling of the orbitals or slight distortion can give a site a gradient or an asymmetry that the structure's symmetry forbids. Where it makes a site's atoms differ, the largest is given. An NQR line leaves out the hyperfine field of that order, which would split it.", "The remaining notes are on the crystal's structure and ground state.", "r²SCAN can give a metal moments that are too large, or that the real one lacks, and can choose the wrong order."], "caution": "Some of these results are doubtful; see the notes after them.", "values": {"sites": {"V": {"Vzz_1e21_V_per_m2": -1.84, "asymmetry": 0.38, "isotope": "51V", "quadrupole_coupling_size_MHz": 2.31, "highest_NQR_line_MHz": 0.488}, "Pd1": {"Vzz_1e21_V_per_m2": -4.05, "asymmetry": 0.48, "isotope": "105Pd", "quadrupole_coupling_size_MHz": 64.6, "highest_NQR_line_MHz": 18.6}, "Pd2": {"Vzz_1e21_V_per_m2": 4.27, "asymmetry": 0.38, "isotope": "105Pd", "quadrupole_coupling_size_MHz": 68.1, "highest_NQR_line_MHz": 19.9}, "Cu1": {"Vzz_1e21_V_per_m2": -3.06, "asymmetry": 0.24, "Vzz_axis": "at 46° to its shortest bond (to Pd)", "isotope": "63Cu", "quadrupole_coupling_size_MHz": 16.3, "highest_NQR_line_MHz": 8.22}, "Cu2": {"Vzz_1e21_V_per_m2": 1.64, "asymmetry": 0.77, "Vzz_axis": "along c (along its bonds to Pd and V)", "isotope": "63Cu", "quadrupole_coupling_size_MHz": 8.7, "highest_NQR_line_MHz": 4.77}}}, "structure": {"cell": {"a": 8.398, "b": 3.78, "c": 8.045, "beta": 107.07}, "sites": [["V", "4i", 0.3285, 0, 0.7752], ["Pd", "4i", 0.0097, 0, 0.3347], ["Pd", "4i", 0.3355, 0, 0.1114], ["Cu", "2a", 0, 0, 0], ["Cu", "4i", 0.335, 0, 0.4489]], "relaxed_in": "r²SCAN", "starting_structure": "a calculated one from the Alexandria database"}, "ground_state": {"method": "r²SCAN", "program": "our DFT code", "energy_above_hull_meV_per_atom": 30, "magnetic_order": "antiferromagnetic"}, "notes_on_the_results": {"notes": ["By Löwdin's projections, Cu1's d orbitals hold 9.74 electrons, and dxy + dx²−y² − (dxz + dyz)/2 − dz² is −0.03, with z along the axis of Vzz; Cu2's d orbitals hold 9.74 electrons, and dxy + dx²−y² − (dxz + dyz)/2 − dz² is +0.03, with z along the axis of Vzz. These counts move charge from anions to cations, so they compare only between sites with like neighbours, and to about 0.03 electron. A positive imbalance makes Vzz more positive, but uneven p orbitals, which aren't counted, often outweigh it.", "The gradient at Pd1 and Pd2 is what is left of large parts that cancel. In our repeats of gradients over 0.3 × 10²¹ V/m² that passed our other checks, our DFT code's and VASP's sizes differed by over a quarter at 3 of 36 sites of Pd and 12 of 55 of Pt.", "At V, Pd1 and Pd2, a coarser mesh of k-points may change the gradient by up to a quarter, or by 0.04 × 10²¹ V/m² where it is small.", "The remaining notes are on the crystal's structure and ground state.", "In its magnetic order, a distortion strains the crystal by up to 0.2% and shifts atoms by up to 0.01 Å, which is averaged out in the structure that is given."]}, "run_times": {"this_property": ["Our DFT code, r²SCAN single point with electric field gradients, 2 runs (18 atoms, spin-polarised): 1.9 min (396 k-points) and 5.2 min (840 k-points) on 16 vCPUs (AMD EPYC).", "Our DFT code, r²SCAN single point (18 atoms, 480 k-points, spin-polarised): 3.0 min on 16 vCPUs (AMD EPYC).", "Together these used 2.7 vCPU-hours."]}}